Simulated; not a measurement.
{"formula": "NbO", "space_group": "Pm-3m", "property": "dilute substitutional solute", "of": {"solute": "Al"}, "method": {"name": "r²SCAN supercell, relaxed in a fixed cell and corrected for its strain", "program": "dft", "known_error": "In pure non-magnetic metals, plain r²SCAN missed 22 measured heats of solution by 0.13 eV on average and up to 0.5, 32 changes of volume by 0.6 Å³ and up to 3.8, with transition metals' the worst, and 18 bindings with a vacancy by 0.07 eV and up to 0.2, and all three heats at saturation were 0.3 to 0.7 eV too high; no compound was checked."}, "notes": ["One atom of Al took the place of one of Nb or O in a supercell of 54 atoms that repeats every 9.4 Å, and the atoms were relaxed in the fixed cell. Each of two unlike sites was calculated."], "values": {"replaces": "Nb", "heat_of_solution_from_its_element_eV": 0.48, "chemical_potential_of_the_replaced_atom_for_that_heat_from_its_element_eV": -0.38, "heat_of_solution_at_saturation_eV": 2.47, "change_of_volume_Å3_per_solute_atom": -4.0, "strongest_binding_with_a_neighbouring_vacancy_that_is_not_rare_at_that_chemical_potential_eV": 0.08, "that_vacancy_is_of": "Nb"}, "structure": {"cell": {"a": 4.217}, "sites": [["Nb", "3c", 0, 0.5, 0.5], ["O", "3d", 0.5, 0, 0]], "relaxed_in": "r²SCAN", "starting_structure": "a measured one from the Crystallography Open Database"}, "ground_state": {"method": "r²SCAN", "program": "dft", "energy_above_hull_meV_per_atom": 0, "magnetic_order": "none"}, "notes_on_the_results": {"notes": ["Its heat of solution on Nb is 0.48 eV, counted from fcc Al (space group Fm-3m). That is for the growth of the host that favours the solute most, with a chemical potential, counted from the element at 0 K, of −0.38 eV for Nb, in equilibrium with solid Nb₂O₃ (structure by analogy). The heat would be 2.97 eV on O, in the growth that favours each. So those differences needn't be site preferences. The Al prefers the site of Nb to that of O by 2.87 eV where the host is grown poorest in Nb, and the site of Nb to that of O by 2.11 eV where it is poorest in O. At saturation the heat on Nb is 2.47 eV, with chemical potentials, counted from the elements at 0 K, of −1.62 eV for Al and 0.00 eV for Nb, in equilibrium with elemental Nb and solid Al₂O₃ from the Materials Project. The higher the heat at saturation, the less dissolves.", "With the Al on Nb, relaxing moves the nearest atoms: 4 O by 0.06 Å inwards. The Al stays on the site, and as nearest neighbours has 4 O at 2.05 Å. By the cell's stress and the host's bulk modulus, each atom of Al would shrink the crystal by 4.0 Å³, or 32% of a mean atom's volume. For the fixed cell's strain, 0.01 eV has been taken off its energy there. This state has no moments, and no run started with one on the solute.", "On O the Al would change the volume by +6.0 Å³, ends 2.00 Å off the site, and has 5 O at 1.94 to 1.97 Å.", "Its binding energy with a vacancy of Nb at 2.98 Å is 0.08 eV, so they attract. There the Al, which is on Nb, moves 0.21 Å towards the empty site. With other neighbours it is 0.39 eV for O at 2.11 Å. Each is counted from the solute and the vacancy in cells of their own, with every cell corrected for its strain. A lone vacancy takes 1.19 eV on Nb and 2.02 eV on O, in the growth for which the heat of solution is given. A kind that takes over 0.3 eV more than the cheapest is rare, and its binding doesn't count.", "No site between the atoms was calculated. Each cell was relaxed again after the Al, or a lone vacancy's neighbour, had been pushed 0.3 Å off its place, so that no symmetry could hold it. That lowered the cell's energy by 3.25 eV for the lone Al on O, and the results above are for that form. A lower form may still have been missed. Zero-point motion and the entropy of vibrations are left out."]}, "run_times": {"this_property": ["Choice of a supercell: 3 s on 16 vCPUs (Intel Xeon).", "r²SCAN single point, 17 runs: from 18 s (6 atoms, 1,944 k-points) to 3.4 min (53 atoms, 6×6×6 k-mesh) on 16 vCPUs (AMD EPYC), summing to 27 min.", "r²SCAN relaxation in a fixed cell, 19 runs (3×3×3 k-mesh): from 28 s (54 atoms, 4 steps) to 1.7 min (54 atoms, 13 steps) on 16 vCPUs (AMD EPYC), summing to 15 min.", "Together these used 11 vCPU-hours.", "Its runs, timed or not, include those on the perfect crystal, but not any shared ones behind its elements' energies and its competing phases."]}}